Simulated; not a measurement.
{"formula": "Pt2Ga3", "space_group": "P-3m1", "property": "surface energy and work function", "of": {"face": "(0 1 -1 1)", "termination": "Ga, with Pt at 0.43 Å beneath it as cut"}, "method": {"name": "r²SCAN on a slab", "program": "dft", "known_error": "In our r²SCAN tests, work functions were 0.2 eV too low on average and up to 0.7 (37 faces of 16 crystals), and five elements' mean surface energies within 21% of measurement; compounds' are untested."}, "notes": ["The surface stress is rough: in our test on one face of a metal, it went from 0.8 to 1.9 N/m with the mesh and the thickness.", "The cut breaks 22.1 Pt–Ga (2.60 to 2.74 Å), 18.4 Ga–Ga (2.87 to 3.08 Å) and 7.4 Pt–Pt (3.00 Å) bonds per nm², for the two new faces together.", "The slab is bare and stoichiometric. A learned potential (PET-OMat) chose its cut and starting positions, from which r²SCAN relaxed it. A reconstruction may have been missed, and no other thickness was tried.", "The values leave out spin–orbit coupling."], "values": {"surface_energy_J_per_m2": 0.86, "work_function_eV": 4.47, "tensile_surface_stress_averaged_over_directions_N_per_m": 1.3, "outer_atoms_move_out_from_slab_middle_A": {"Ga": -0.37}}, "structure": {"cell": {"a": 4.243, "c": 5.246}, "sites": [["Pt", "2d", "1/3", "2/3", 0.1654], ["Ga", "1a", 0, 0, 0], ["Ga", "2d", "1/3", "2/3", 0.6431]], "relaxed_in": "r²SCAN", "starting_structure": "a measured one from the Crystallography Open Database", "slab": {"atoms": 25, "thickness_A": 15.0, "surface_cell": {"a": 4.24, "b": 6.75, "gamma": 108.3}}}, "ground_state": {"method": "r²SCAN", "program": "dft", "energy_above_hull_meV_per_atom": 20, "magnetic_order": "none"}, "run_times": {"this_property": ["The learned potential PET-OMat, first guess at the structure, which DFT may not use (5 atoms): 8 s on 4 vCPUs (AMD EPYC).", "The learned potential PET-OMat, screening and relaxations of candidate slabs, 3 runs (at most 112 atoms): from 22 s (1 face) to 2.4 min (12 faces) on 16 vCPUs (Intel Xeon), summing to 3.4 min.", "r²SCAN relaxation in a fixed cell, 4 runs (cell with vacuum): from 8 s (15 atoms, 81 k-points, 5 steps) to 56 s (40 atoms, 36 k-points, 6 steps) on 16 vCPUs (AMD EPYC), summing to 2.3 min.", "r²SCAN single point, 4 runs: from 42 s (10 atoms, 1,458 k-points) to 54 s (40 atoms, 81 k-points, cell with vacuum) on 16 vCPUs (AMD EPYC), summing to 3.1 min.", "r²SCAN single point, 4 runs: from 15 s (5 atoms, 13×13×13 k-mesh) to 1.8 min (5 atoms, 3,718 k-points) on 4 vCPUs (AMD EPYC), summing to 3.5 min.", "Together these used 2.6 vCPU-hours.", "These runs were for 4 cuts of its faces together."]}}